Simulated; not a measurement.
{"formula": "C30H2F20O4Pt", "space_group": "P-1", "property": "orbital make-up of the electronic states", "method": {"name": "r²SCAN+rVV10, with Löwdin's projections of the states", "program": "our DFT code", "known_error": "In our tests on 61 crystals, our DFT code and VASP agreed within 0.05 eV on a centre and 1 point on a share nine times in ten, but another choice of orbitals often changes a share by 10 to 60% of itself, and typically moves a centre by 0.1 eV, or by 0.3 for an early metal's d and 0.7 for a metal's p."}, "notes": ["Our DFT code projects the states on free atoms' orbitals, made orthogonal by Löwdin's method, and our own script averages over energy, so counts and shares are approximate.", "A shell's centre is the mean energy of the middle 80% of its filled states, over all its element's atoms, and its marks are the means around their 10% and 90% points. Its count includes its share of the bonds, so a formally empty shell has one too.", "Energies are from the valence-band top, and states are counted down to −12 eV. A shell may have gaps between its marks, so its centre is a mean and needn't be a level. Weight in a distant band can pull a mark far out, and the centre too.", "The shares of the highest filled and the lowest empty state are means over any states that are degenerate with them. Those within 0.3 eV can differ, since a flatter band nearby can outweigh that state.", "The rest of the states lies in shells that aren't named, such as most elements' outer s, or in no orbital, as between the atoms. Most metals' empty p shells aren't projected on, so their neighbours' counts and shares take in part of that weight.", "These states are calculated without spin–orbit coupling, which would split Pt 5d.", "The remaining notes are on the crystal's structure and ground state.", "With spin–orbit coupling a gap in r²SCAN+rVV10 is usually too narrow, so it needn't be nearer the real one than the gap without."], "caution": "Some of these results are doubtful; see the notes after them.", "values": {"filled_shells": {"Pt 5d": {"electrons_per_atom": 8.3, "centre_eV": -2.08, "lower_mark_eV": -6.8, "upper_mark_eV": -0.4}, "H 1s": {"electrons_per_atom": 0.7, "centre_eV": -6.71, "lower_mark_eV": -9.0, "upper_mark_eV": -4.5}, "C 2p": {"electrons_per_atom": 2.2, "centre_eV": -6.44, "lower_mark_eV": -10.3, "upper_mark_eV": -1.7}, "O 2p": {"electrons_per_atom": 4.6, "centre_eV": -5.4, "lower_mark_eV": -9.3, "upper_mark_eV": -1.9}, "F 2p": {"electrons_per_atom": 5.0, "centre_eV": -7.12, "lower_mark_eV": -10.0, "upper_mark_eV": -4.4}}, "shares_within_0.3_eV_of_the_valence_band_top_percent": {"Pt 5d": 59, "O 2p": 19, "C 2p": 16, "the rest": 6}, "shares_within_0.3_eV_of_the_conduction_band_bottom_percent": {"C 2p": 70, "O 2p": 22, "F 2p": 4, "Pt 5d": 1, "the rest": 3}, "shares_of_the_highest_filled_state_percent": {"Pt 5d": 77, "O 2p": 9, "C 2p": 3, "the rest": 10}, "shares_of_the_lowest_empty_state_percent": {"C 2p": 69, "O 2p": 23, "F 2p": 4, "the rest": 4}}, "structure": {"cell": {"a": 3.509, "b": 13.855, "c": 14.024, "alpha": 100.56, "beta": 91.32, "gamma": 94.36}, "sites": [["Pt", "1a", 0, 0, 0], ["H", "2i", 0.4413, 0.9141, 0.7164], ["C", "2i", 0.1247, 0.7227, 0.69], ["C", "2i", 0.1377, 0.6251, 0.6457], ["C", "2i", 0.2046, 0.8603, 0.836], ["C", "2i", 0.2338, 0.7564, 0.7877], ["C", "2i", 0.2711, 0.5582, 0.6984], ["C", "2i", 0.2862, 0.0362, 0.8187], ["C", "2i", 0.3077, 0.7325, 0.2647], ["C", "2i", 0.3193, 0.9357, 0.7863], ["C", "2i", 0.3386, 0.0852, 0.6544], ["C", "2i", 0.3558, 0.6865, 0.8396], ["C", "2i", 0.3771, 0.5888, 0.7959], ["C", "2i", 0.3741, 0.7571, 0.3644], ["C", "2i", 0.4053, 0.1068, 0.755], ["C", "2i", 0.4195, 0.7994, 0.2061], ["C", "2i", 0.4458, 0.1515, 0.5951], ["O", "2i", 0.0694, 0.8694, 0.9206], ["O", "2i", 0.159, 0.0767, 0.8997], ["F", "2i", 0.0149, 0.2169, 0.3636], ["F", "2i", 0.0135, 0.5947, 0.5542], ["F", "2i", 0.1287, 0.6458, 0.2256], ["F", "2i", 0.1505, 0.0006, 0.6114], ["F", "2i", 0.2635, 0.6945, 0.4211], ["F", "2i", 0.3004, 0.4657, 0.6553], ["F", "2i", 0.339, 0.7721, 0.1122], ["F", "2i", 0.3692, 0.1293, 0.5], ["F", "2i", 0.4725, 0.7119, 0.9316], ["F", "2i", 0.4933, 0.4749, 0.1537]], "relaxed_in": "r²SCAN+rVV10", "starting_structure": "a measured one from the Crystallography Open Database"}, "ground_state": {"method": "r²SCAN+rVV10", "program": "our DFT code", "energy_above_hull_meV_per_atom": 344, "magnetic_order": "none"}, "notes_on_the_results": {"notes": ["What a shell has below the lowest energy that is counted, as in the 2s bands of N, O and F, is left out, so its count can be short. That limit may run through a band here, so the marks and centres of C 2p may depend on it.", "The remaining notes are on the crystal's structure and ground state.", "Its volume ends 6% smaller than in the measured structure from which it began. The calculation leaves out thermal and zero-point expansion.", "The ground state's band edges weren't searched for again with spin–orbit coupling, so its gap with that may be too wide.", "In our tests on crystals of molecules, so narrow a gap in r²SCAN+rVV10 was typically 25 to 40% narrower than HSE06's."]}, "run_times": {"this_property": ["Our DFT code, r²SCAN+rVV10 single point with density of states (57 atoms, 63 k-points, 256-point k-mesh for the density of states): 3.4 min on 16 vCPUs (Intel Xeon)."]}}